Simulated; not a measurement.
{"formula": "Sr4MgRe2O12", "space_group": "R-3m", "property": "spin–orbit splittings at the band edges", "method": {"name": "r²SCAN with spin–orbit coupling", "program": "dft", "known_error": "In our tests on 11 semiconductors with no atom heavier than tellurium, r²SCAN's split-off energies were typically 5% under the measured ones (in Carrier and Wei, arXiv:cond-mat/0403409), while its gaps are usually too narrow, and its spin splittings have had only one test against measurement (Sakano et al., arXiv:1205.3005)."}, "notes": ["The bands, and so the gap, were made self-consistent with spin–orbit coupling, with no atom moved.", "The crystal has an inversion, which with time reversal keeps every level twofold, so no band's spins are split.", "Coordinates of k are in the reciprocal axes of the conventional cell.", "The remaining notes are on the crystal's structure and ground state.", "The gap in r²SCAN is typically 20 to 30% too narrow, by our tests."], "values": {"r²SCAN_gap_without_the_coupling_eV": 2.25, "r²SCAN_gap_with_the_coupling_eV": 2.21, "valence_top_at": "Γ", "conduction_bottom_at": "near k = (0.42, 0, 1.17)", "valence_spin_splitting_meV": 0, "valence_spin_splitting_coefficient_α_eV_Å": 0, "conduction_spin_splitting_meV": 0, "conduction_spin_splitting_coefficient_α_eV_Å": 0}, "structure": {"cell": {"a": 5.534, "c": 26.797}, "sites": [["Sr", "6c", 0, 0, 0.1324], ["Sr", "6c", 0, 0, 0.2915], ["Mg", "3a", 0, 0, 0], ["Re", "6c", 0, 0, 0.4206], ["O", "18h", 0.1591, 0.8409, 0.623], ["O", "18h", 0.1622, 0.8378, 0.4563]], "relaxed_in": "r²SCAN", "starting_structure": "a calculated one from the Materials Cloud three-dimensional crystals database, as copied in the data set Massive Atomic Diversity"}, "ground_state": {"method": "r²SCAN", "program": "dft", "energy_above_hull_meV_per_atom": 0, "magnetic_order": "none"}, "notes_on_the_results": {"notes": ["Without the coupling, neither edge is a threefold level that lies clear of the other bands, so no split-off energy is given."]}, "run_times": {"this_property": ["r²SCAN+SOC single point with band energies (19 atoms, 49 k-points, with a search for the band edges over many further k-points): 16 s on 16 vCPUs (AMD EPYC)."]}}